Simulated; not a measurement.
{"formula": "TaNbRh2", "space_group": "P4/mmm", "property": "electric field gradients and quadrupole couplings", "method": {"name": "r²SCAN", "program": "dft", "known_error": "In our tests on 74 crystals, 83 quadrupole couplings of various elements lay typically 10% from the measured ones, and within 25% four times in five, though small ones can be far off."}, "notes": ["The gradients are for atoms at rest. Vzz is the tensor's principal value of largest size. A coupling is the size of eQVzz/h, for the isotope's tabulated quadrupole moment Q (Stone, IAEA, INDC(NDS)-0833, 2021).", "Spin–orbit coupling is left out, which can move the gradients at and beside Ta. In our tests it moved some heavy elements' by next to nothing, and Bi's in Bi₂Se₃ by over half."], "caution": "Some of these results are doubtful; see the notes after them.", "values": {"sites": {"Ta": {"Vzz_1e21_V_per_m2": -2.46, "asymmetry": 0.0, "isotope": "181Ta", "quadrupole_coupling_size_MHz": 188, "highest_NQR_line_MHz": 40.4}, "Nb": {"Vzz_1e21_V_per_m2": -0.44, "asymmetry": 0.0, "Vzz_axis": "along c", "isotope": "93Nb", "quadrupole_coupling_size_MHz": 3.44, "highest_NQR_line_MHz": 0.574}, "Rh": {"Vzz_1e21_V_per_m2": 2.76, "asymmetry": 0.04}}}, "structure": {"cell": {"a": 4.034, "c": 3.838}, "sites": [["Ta", "1a", 0, 0, 0], ["Nb", "1c", 0.5, 0.5, 0], ["Rh", "2e", 0, 0.5, 0.5]], "relaxed_in": "r²SCAN", "starting_structure": "a calculated one from the Alexandria database"}, "ground_state": {"method": "r²SCAN", "program": "dft", "energy_above_hull_meV_per_atom": 33, "magnetic_order": "none"}, "notes_on_the_results": {"notes": ["At Nb, a coarser mesh of k-points changes the gradient by 7%.", "By Löwdin's projections, Nb's d orbitals hold 4.26 electrons, and dxy + dx²−y² − (dxz + dyz)/2 − dz² is +0.20, with z along the axis of Vzz. These counts move charge from anions to cations, so they compare only between sites with like neighbours, and to about 0.03 electron. A positive imbalance makes Vzz more positive, but uneven p orbitals, which aren't counted, often outweigh it.", "At Ta and Rh, a coarser mesh of k-points may change the gradient by up to a quarter, or by 0.04 × 10²¹ V/m² where it is small."]}, "run_times": {"this_property": ["r²SCAN single point with electric field gradients (4 atoms, 15,680 k-points): 9 s on 16 vCPUs (AMD EPYC).", "r²SCAN single point with electric field gradients (4 atoms, 6,000 k-points): 19 s on 4 vCPUs (AMD EPYC).", "r²SCAN single point (4 atoms, 3,380 k-points): 17 s on 4 vCPUs (AMD EPYC).", "Together these used 4.8 vCPU-minutes."]}}